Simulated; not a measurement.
{"material": "amorphous SiO₂/largely crystalline HfO₂ with an oxide layer of 50% Dy and 50% Pr", "family": "dipole layers between amorphous silica and largely crystalline hafnia", "design": {"dopant": "Pr", "codopant": "Dy", "share": 50}, "added_cations_1e14_per_cm2": {"Dy": 3.63, "Pr": 3.63}, "method": "Learned potentials made this structure. NEP89 quenched the two films, and PET-MAD relaxed them, and then, with every mass set to 25 u, melted the middle of the stack at 5000 K, held it at 3200 K for 4.5 ps, cooled it to 1400 K in 9 ps and then to 100 K, and relaxed it. r²SCAN in our DFT code at 500 eV (PAW, Γ point, dipole correction) then relaxed it for up to 12 steps, towards 0.12 eV/Å. Atoms tagged 0 stayed where the potentials put them, and those tagged 2 moved as one body. The undoped stacks' and crystalline oxides' values were calculated beforehand in our DFT code, with the same PAW files. A threshold shift is the vacuum step of a blank, which is the same stack with a layer of HfO₂, less this stack's. The learned potential is poor for open 4f shells, so it melted Y in place of Dy, and only the DFT relaxation tells the two apart. There Dy is trivalent, with its 4f electrons held in the core, so their levels are left out of the gap. The learned potential is poor for open 4f shells, so it melted La in place of Pr, and only the DFT relaxation tells the two apart. There Pr is trivalent, with its 4f electrons held in the core, so their levels are left out of the gap.", "check_against_measurements": "This method missed its check: for six elements, differences between mean shifts were 0.32 V off, where 0.25 was allowed and predicting no change gives 0.44. That supports a large change's direction, and not its size. The other quantities are unchecked. Measured with Dy alone, in other stacks: about −0.25 V from a 1 nm cap, of which an unknown share reached the interface (Van Elshocht et al., Journal of Vacuum Science and Technology B 27, 209, 2009). No measured shift was compared for Pr.", "limits": "There is no silicon channel, gate metal or fixed charge, and the layer was put at the interface by hand. The potentials have no explicit long-range electrostatics. PET-MAD's energies favour large dipoles more than r²SCAN's do, so it probably exaggerates differences between layers. The slab's free faces can set its gap. The melt's height is fixed by an assumed volume for each oxide, which the added thickness mostly repeats.", "note": "This is one small glass. Its step scatters from glass to glass by 0.6 to 1.2 V, depending on the layer, so only the mean of many is a prediction. A state's shares are as our DFT code divides it among the atoms, and another division would give other shares.", "caution": "Some of these results are doubtful; see the notes after them.", "zero_of_the_shifts": "The blank only adds HfO₂ to HfO₂, which should shift nothing, yet its vacuum step lies 0.26 ± 0.05 V from that of the stack with no layer, for an unknown cause. So the zero of these shifts is unsure by about that much, and those from the blank were mostly more negative than the measured ones.", "threshold_shift_of_all_cells_V": {"mean": -0.549, "standard_error": 0.068, "cells": 128, "mean_from_the_stack_with_no_layer": -0.284}, "r2SCAN": {"vacuum_step_hafnia_less_silica_eV": -1.251, "slab_gap_eV": 3.85, "highest_filled_state_shares": {"O": 0.96, "Si": 0.01, "Hf": 0.03, "Pr": 0.0, "Dy": 0.01}, "lowest_empty_state_shares": {"O": 0.4, "Si": 0.0, "Hf": 0.6, "Pr": 0.0, "Dy": 0.0}, "threshold_shift_V": -0.655, "largest_force_left_eV_per_angstrom": 0.081, "dopants": {"Dy": {"effective_coordination_number": 5.16, "oxygen_bond_angstrom": 2.244, "share_of_its_oxygens_on_Si": 0.45, "share_of_its_oxygens_on_Hf": 0.7}, "Pr": {"effective_coordination_number": 5.39, "oxygen_bond_angstrom": 2.399, "share_of_its_oxygens_on_Si": 0.62, "share_of_its_oxygens_on_Hf": 0.48}}, "Si_O_Si_bridges": 38, "oxygens_on_one_Si": 19, "O_O_bonds": 0}, "structure_from_the_learned_potentials": {"cell_angstrom": [10.5, 10.5, 30.0], "elements": "O O O O O Si O Si O O O O Si O Si O Si O Si O O O O Si O Si Si Si O Si O O O Si O Si Si O Si Si O O Si O O Si O Si O O O O O O O Si Si O O O O Si O O O O O O Si O O Si O Hf O O O O Hf Hf O O Hf O O Hf O O Hf O Hf O O O O O Hf O Hf O O O O O O O Hf O O O Hf Hf Hf O O Hf O Hf Hf O O O Hf Hf Hf O O O O O O Hf Hf Hf O O Hf O O O O O O Hf O Pr O O Dy Pr O O O Dy O Pr O O O Pr O Dy O Dy", "tags": "00010111010101100110000000010110111000000010110111001100010111111011110112222121121122112121222212112222122121122112121222111122211211121111121211111111111111111111", "positions_angstrom": [[1.98, 3.914, 8.239], [7.871, 2.614, 8.357], [5.545, 5.747, 6.861], [4.98, 7.944, 10.592], [4.013, 0.08, 6.281], [8.517, 4.767, 14.322], [3.409, 4.992, 10.742], [1.994, 5.332, 11.49], [9.98, 6.447, 5.479], [5.361, 4.685, 15.28], [4.756, 4.007, 8.629], [6.978, 9.646, 10.352], [0.583, 4.335, 8.969], [8.22, 10.334, 12.69], [5.07, 6.241, 14.809], [0.914, 9.46, 9.219], [7.845, 2.907, 6.742], [8.46, 9.764, 19.81], [2.278, 10.182, 9.68], [8.814, 4.104, 6.221], [8.344, 1.584, 5.907], [6.611, 7.559, 8.538], [1.002, 4.284, 5.826], [5.262, 9.753, 6.897], [1.362, 9.98, 6.705], [8.335, 0.04, 6.429], [10.143, 5.045, 6.32], [0.912, 4.256, 14.122], [5.351, 8.254, 6.274], [5.065, 3.203, 14.724], [9.97, 4.804, 13.596], [2.798, 0.661, 8.533], [8.138, 6.219, 14.936], [7.465, 0.354, 11.356], [9.58, 5.258, 17.245], [9.176, 7.733, 6.118], [5.084, 4.227, 7.059], [10.095, 8.07, 7.414], [2.203, 3.553, 6.651], [0.196, 9.522, 7.77], [6.27, 3.27, 6.491], [4.989, 9.603, 8.484], [4.736, 1.927, 12.201], [9.394, 0.018, 7.684], [8.492, 1.331, 10.542], [4.584, 4.017, 10.243], [2.123, 1.965, 6.346], [0.691, 9.617, 16.286], [6.195, 1.23, 11.96], [5.965, 4.484, 10.915], [6.756, 10.362, 6.768], [8.835, 9.25, 5.5], [7.853, 6.351, 11.51], [1.466, 8.163, 16.247], [10.26, 2.956, 9.142], [2.582, 0.539, 6.933], [6.294, 7.138, 6.991], [3.966, 0.888, 13.231], [7.734, 7.048, 6.31], [5.665, 6.515, 13.356], [8.436, 3.936, 10.644], [7.417, 4.822, 11.548], [9.832, 9.28, 17.057], [1.923, 6.862, 11.869], [0.778, 2.629, 14.405], [10.331, 5.324, 7.922], [4.212, 2.478, 10.768], [0.831, 4.961, 10.411], [8.753, 2.693, 9.7], [4.803, 3.266, 13.132], [3.7, 4.014, 6.243], [5.896, 8.666, 9.543], [3.104, 2.761, 18.498], [1.826, 7.339, 22.993], [5.323, 0.656, 24.521], [0.075, 0.97, 22.694], [5.322, 3.463, 24.458], [3.58, 6.888, 14.792], [8.826, 2.089, 22.988], [8.92, 3.347, 17.573], [1.275, 5.074, 15.461], [1.823, 0.657, 24.516], [5.658, 0.065, 14.562], [2.715, 6.15, 17.829], [5.327, 8.716, 24.467], [5.326, 7.34, 22.997], [8.819, 7.441, 20.911], [5.096, 7.45, 20.878], [3.576, 10.005, 24.092], [3.825, 8.232, 18.836], [0.077, 10.007, 24.09], [4.708, 4.88, 19.918], [3.575, 0.971, 22.7], [8.826, 5.904, 24.518], [5.32, 5.903, 24.52], [7.079, 8.748, 22.515], [3.514, 3.304, 20.363], [0.075, 6.223, 22.698], [1.602, 1.197, 18.884], [6.918, 6.166, 19.349], [1.824, 5.903, 24.514], [3.575, 6.224, 22.698], [1.822, 3.464, 24.453], [7.074, 6.224, 22.705], [1.999, 7.674, 20.84], [3.568, 3.493, 22.503], [0.072, 4.752, 24.083], [5.531, 2.406, 20.63], [0.075, 8.744, 22.512], [0.236, 7.175, 18.759], [6.76, 4.264, 19.905], [3.571, 4.753, 24.084], [5.324, 2.089, 22.991], [0.827, 10.123, 19.731], [4.227, 10.202, 15.87], [7.076, 10.006, 24.096], [2.129, 4.849, 20.332], [1.824, 2.088, 22.985], [7.29, 0.789, 20.423], [1.828, 8.714, 24.462], [8.824, 3.465, 24.457], [0.07, 3.494, 22.5], [8.103, 10.12, 17.509], [7.036, 8.052, 20.13], [0.061, 8.402, 20.247], [6.942, 1.019, 18.486], [7.073, 3.498, 22.505], [7.075, 0.974, 22.707], [8.827, 8.716, 24.47], [0.176, 2.661, 18.507], [6.209, 2.051, 15.008], [7.073, 4.754, 24.089], [3.325, 6.386, 19.745], [3.9, 9.34, 20.455], [5.806, 9.853, 20.491], [8.83, 0.657, 24.518], [0.886, 6.288, 17.038], [3.509, 0.431, 19.344], [1.782, 2.205, 20.815], [8.743, 1.997, 20.933], [3.812, 2.61, 15.599], [3.584, 8.747, 22.511], [0.495, 10.291, 14.815], [8.826, 7.343, 22.998], [8.708, 4.183, 19.553], [4.902, 1.734, 17.612], [7.192, 8.36, 18.081], [6.808, 3.719, 17.975], [0.138, 3.845, 20.365], [7.584, 7.833, 13.106], [1.661, 0.284, 16.984], [8.548, 3.599, 15.464], [1.906, 4.39, 12.835], [3.739, 8.084, 16.652], [8.987, 1.411, 16.818], [9.028, 1.372, 14.54], [2.811, 10.011, 11.096], [7.293, 10.072, 15.645], [7.538, 4.244, 13.106], [3.733, 8.036, 12.439], [5.681, 7.054, 16.121], [2.344, 1.188, 14.825], [5.697, 9.144, 13.309], [7.483, 6.365, 17.173]]}, "structure_after_r2SCAN": {"cell_angstrom": [10.5, 10.5, 30.0], "elements": "O O O O O Si O Si O O O O Si O Si O Si O Si O O O O Si O Si Si Si O Si O O O Si O Si Si O Si Si O O Si O O Si O Si O O O O O O O Si Si O O O O Si O O O O O O Si O O Si O Hf O O O O Hf Hf O O Hf O O Hf O O Hf O Hf O O O O O Hf O Hf O O O O O O O Hf O O O Hf Hf Hf O O Hf O Hf Hf O O O Hf Hf Hf O O O O O O Hf Hf Hf O O Hf O O O O O O Hf O Pr O O Dy Pr O O O Dy O Pr O O O Pr O Dy O Dy", "tags": "00010111010101100110000000010110111000000010110111001100010111111011110112222121121122112121222212112222122121122112121222111122211211121111121211111111111111111111", "positions_angstrom": [[1.98, 3.914, 8.239], [7.871, 2.614, 8.357], [5.545, 5.747, 6.861], [5.0, 7.947, 10.573], [4.013, 0.08, 6.281], [8.566, 4.931, 14.163], [3.415, 5.138, 10.669], [1.992, 5.423, 11.429], [9.98, 6.447, 5.479], [5.361, 4.854, 15.176], [4.756, 4.007, 8.629], [6.98, 9.67, 10.341], [0.583, 4.335, 8.969], [8.124, 10.42, 12.686], [5.071, 6.388, 14.672], [0.914, 9.46, 9.219], [7.845, 2.907, 6.742], [8.546, 9.995, 19.576], [2.254, 10.208, 9.692], [8.814, 4.104, 6.221], [8.344, 1.584, 5.907], [6.611, 7.559, 8.538], [1.002, 4.284, 5.826], [5.262, 9.753, 6.897], [1.362, 9.98, 6.705], [8.335, 0.04, 6.429], [10.143, 5.045, 6.32], [0.934, 4.392, 14.006], [5.351, 8.254, 6.274], [5.053, 3.38, 14.616], [10.023, 4.983, 13.45], [2.798, 0.661, 8.533], [8.151, 6.397, 14.725], [7.434, 0.416, 11.311], [9.65, 5.508, 17.028], [9.176, 7.733, 6.118], [5.084, 4.227, 7.059], [10.095, 8.07, 7.414], [2.203, 3.553, 6.651], [0.196, 9.522, 7.77], [6.27, 3.27, 6.491], [4.989, 9.603, 8.484], [4.717, 2.045, 12.126], [9.394, 0.018, 7.684], [8.512, 1.353, 10.53], [4.558, 4.108, 10.219], [2.123, 1.965, 6.346], [0.743, 9.804, 16.127], [6.16, 1.315, 11.858], [5.962, 4.542, 10.85], [6.756, 10.362, 6.768], [8.835, 9.25, 5.5], [7.849, 6.438, 11.345], [1.549, 8.371, 16.051], [10.26, 2.956, 9.142], [2.582, 0.539, 6.933], [6.294, 7.138, 6.991], [3.963, 1.025, 13.161], [7.734, 7.048, 6.31], [5.631, 6.597, 13.193], [8.436, 3.979, 10.592], [7.416, 4.917, 11.443], [9.927, 9.438, 16.953], [1.852, 6.943, 11.81], [0.74, 2.774, 14.289], [10.331, 5.324, 7.922], [4.13, 2.582, 10.725], [0.823, 4.981, 10.393], [8.755, 2.718, 9.687], [4.846, 3.397, 13.021], [3.7, 4.014, 6.243], [5.905, 8.672, 9.528], [3.18, 2.997, 18.286], [1.935, 7.577, 22.751], [5.432, 0.894, 24.278], [0.184, 1.207, 22.452], [5.431, 3.701, 24.216], [3.587, 7.048, 14.648], [8.935, 2.327, 22.746], [9.037, 3.582, 17.397], [1.345, 5.202, 15.326], [1.932, 0.894, 24.274], [5.753, 0.227, 14.422], [2.841, 6.383, 17.606], [5.436, 8.954, 24.224], [5.435, 7.578, 22.755], [8.932, 7.687, 20.678], [5.184, 7.668, 20.642], [3.685, 10.243, 23.85], [3.943, 8.47, 18.61], [0.186, 10.245, 23.848], [4.84, 5.096, 19.664], [3.684, 1.208, 22.458], [8.935, 6.142, 24.276], [5.43, 6.14, 24.278], [7.188, 8.986, 22.273], [3.644, 3.535, 20.12], [0.184, 6.46, 22.456], [1.701, 1.45, 18.678], [7.034, 6.38, 19.177], [1.933, 6.141, 24.272], [3.684, 6.461, 22.456], [1.931, 3.701, 24.211], [7.184, 6.462, 22.463], [2.133, 7.926, 20.609], [3.678, 3.731, 22.261], [0.182, 4.99, 23.84], [5.629, 2.623, 20.424], [0.184, 8.981, 22.27], [0.398, 7.332, 18.593], [6.895, 4.472, 19.721], [3.68, 4.991, 23.842], [5.433, 2.326, 22.749], [0.955, 10.356, 19.527], [4.392, 10.45, 15.823], [7.186, 10.244, 23.854], [2.275, 5.103, 20.128], [1.933, 2.326, 22.742], [7.355, 1.009, 20.195], [1.937, 8.952, 24.22], [8.933, 3.702, 24.215], [0.179, 3.732, 22.258], [8.195, 10.327, 17.342], [7.131, 8.274, 19.905], [0.177, 8.628, 20.01], [6.986, 1.202, 18.265], [7.182, 3.735, 22.263], [7.184, 1.212, 22.464], [8.936, 8.953, 24.228], [0.316, 2.941, 18.299], [6.186, 2.24, 14.965], [7.182, 4.992, 23.847], [3.469, 6.613, 19.519], [3.966, 9.572, 20.218], [5.878, 10.075, 20.284], [8.939, 0.895, 24.275], [1.001, 6.493, 16.84], [3.615, 0.676, 19.107], [1.883, 2.452, 20.588], [8.809, 2.229, 20.687], [3.764, 2.824, 15.446], [3.693, 8.984, 22.268], [0.485, 10.47, 14.664], [8.935, 7.58, 22.756], [8.839, 4.451, 19.358], [4.967, 1.901, 17.381], [7.263, 8.552, 17.866], [6.94, 3.936, 17.797], [0.29, 4.144, 20.138], [7.527, 7.932, 12.94], [1.732, 0.478, 16.786], [8.612, 3.773, 15.31], [1.972, 4.457, 12.754], [3.82, 8.327, 16.463], [9.115, 1.6, 16.704], [9.072, 1.533, 14.426], [2.798, 10.048, 11.105], [7.428, 10.299, 15.462], [7.565, 4.359, 13.001], [3.708, 8.086, 12.365], [5.723, 7.242, 15.932], [2.343, 1.381, 14.686], [5.617, 9.218, 13.297], [7.524, 6.539, 16.994]]}, "notes_on_the_results": {"known_limit": "Where our DFT code holds a lanthanide's 4f shell in the core, it uses pslibrary's PAW files with an added f projector. That projector was set by agreement with VASP, so a repeat in VASP isn't wholly independent. "}, "run_times": ["melt and quench of 2 cells with the learned potential PET-MAD, 64 runs (164 atoms): 3,172 to 6,674 s each on 4 vCPUs (AMD EPYC, Intel Xeon).", "r²SCAN relaxation in our DFT code, 128 runs (164 atoms): 151 to 1,107 s each on 16 vCPUs (AMD EPYC, Intel Xeon).", "HSE06 single point in our DFT code, 4 runs (164 atoms): 592 to 872 s each on 16 vCPUs (AMD EPYC, Intel Xeon)."]}